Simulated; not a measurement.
{"formula": "Mg6PtGa2", "space_group": "P-62m", "property": "relaxed structure and formation energy", "method": {"name": "r²SCAN", "program": "dft", "known_error": "On alloys and other crystals with few anions or none in our tests, it missed measured formation enthalpies by 0.05 eV per atom and volumes by 1.5% on average. Its competing phases and elements may have used any of our builds. Put on one zero, their energies agreed within 0.13 meV per atom in nine of ten, but about one magnetic run in fifty ended in another state."}, "notes": ["A learned potential took the relaxation's first steps, and DFT finished it. No distortion of lower symmetry was looked for, except any that an order of spins or orbitals brings, so the crystal may be unstable against one.", "The values with spin–orbit coupling rest on a further run, with no atom moved. All the others leave it out.", "The hull is built from a list of measured and predicted phases of these elements, in the same method. Most of those were relaxed by a learned potential and then loosely by DFT, which in a few left the potential's cell as it was.", "In our tests the cohesive energies of 22 transition metals missed by 0.4 eV per atom on average, and a compound carries its elements' errors in proportion.", "The states at the Fermi level are averaged over about 0.1 eV.", "A label such as Mg1 counts that element's sites, in the structure's order.", "The formation energy is relative to hcp Mg, fcc Pt and α-Ga.", "Our list of phases has no other structure of this formula, so none was compared."], "structure": {"cell": {"a": 7.747, "c": 3.303}, "sites": [["Mg", "3f", 0.3755, 0, 0], ["Mg", "3g", 0.7319, 0, 0.5], ["Pt", "1a", 0, 0, 0], ["Ga", "2d", "1/3", "2/3", 0.5]], "relaxed_in": "r²SCAN", "before_relaxation": {"source": "a calculated one from the Alexandria database", "space_group": "P-62m", "cell": {"a": 7.649, "c": 3.517}, "sites": [["Mg", "3f", 0.3793, 0, 0], ["Mg", "3g", 0.7372, 0, 0.5], ["Pt", "1a", 0, 0, 0], ["Ga", "2d", "1/3", "2/3", 0.5]]}}, "values": {"formation_energy_eV_per_atom": -0.358, "energy_above_hull_meV_per_atom": 19, "cohesive_energy_eV_per_atom": 2.76, "band_gap_eV": 0.0, "states_at_fermi_level_per_eV_per_atom": 0.35, "unenhanced_sommerfeld_coefficient_mJ_per_K2_per_mol_of_atoms": 0.83, "density_g_per_cm3": 4.65, "volume_Å3_per_atom": 19.07, "magnetic_order": "none", "formation_energy_with_spin_orbit_eV_per_atom": -0.351, "band_gap_with_spin_orbit_eV": 0.0, "states_at_fermi_level_with_spin_orbit_per_eV_per_atom": 0.36, "dimensions_of_bonding": 3, "is_polar": false, "nearest_neighbours_Å": {"Mg–Pt": 2.65, "Mg–Ga": 2.87}, "neighbours": {"Mg1": "1 Pt at 2.91 Å, 4 Ga at 2.94 Å and 8 Mg (4 at 3.08, 2 at 3.22 and 2 at 3.30 Å)", "Mg2": "2 Pt at 2.65 Å, 2 Ga at 2.87 Å and 8 Mg (4 at 3.08, 2 at 3.22 and 2 at 3.30 Å)", "Pt": "9 Mg (6 at 2.65 and 3 at 2.91 Å)", "Ga": "9 Mg (3 at 2.87 and 6 at 2.94 Å) and 2 Ga at 3.30 Å"}, "shortest_distances_of_other_pairs_Å": {"Pt–Pt": 3.3}, "lowest_mixture_of_other_formulas": [{"formula": "Mg5Ga2", "space_group": "Ibam", "share_of_atoms": 0.556, "formation_energy_eV_per_atom": -0.142, "structure_is_from": "the Materials Project"}, {"formula": "Mg2PtGa", "space_group": "P6_3/mmc", "share_of_atoms": 0.254, "formation_energy_eV_per_atom": -0.709, "structure_is_from": "OQMD"}, {"formula": "Mg3Pt", "space_group": "P6_3cm", "share_of_atoms": 0.191, "formation_energy_eV_per_atom": -0.62, "structure_is_from": "the Materials Project"}], "energy_above_that_mixture_meV_per_atom": 19}, "notes_on_the_results": {"notes": ["No lower state came from starting with parallel or opposed spins."]}, "run_times": {"relaxation_and_ground_state": ["The learned potential PET-MAD, first guess at the structure, which DFT may not use (9 atoms): 8 s on 4 vCPUs (Intel Xeon).", "r²SCAN single point, 8 runs (9 atoms): from 10 s (396 k-points, light settings) to 20 s (275 k-points, spin-polarised, light settings) on 4 vCPUs (AMD EPYC), summing to 2.1 min.", "r²SCAN single point, 3 runs (18 atoms, spin-polarised, light settings): from 12 s (150 k-points) to 26 s (198 k-points) on 16 vCPUs (AMD EPYC), summing to 54 s.", "r²SCAN relaxation (9 atoms, 275 k-points, 4 steps): 20 s on 4 vCPUs (AMD EPYC).", "r²SCAN relaxation (9 atoms, 735 k-points, 5 steps): 16 s on 16 vCPUs (AMD EPYC).", "r²SCAN single point with band energies (9 atoms, 300 k-points, bands at 144 k-points): 12 s on 16 vCPUs (AMD EPYC).", "r²SCAN single point with density of states (9 atoms, 144 k-points, 1,152-point k-mesh for the density of states): 13 s on 4 vCPUs (AMD EPYC).", "r²SCAN+SOC single point with density of states (9 atoms, 144 k-points, 1,152-point k-mesh for the density of states): 18 s on 16 vCPUs (AMD EPYC).", "Together these used 38 vCPU-minutes."]}}